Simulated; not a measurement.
{"formula": "TiF3", "space_group": "Cmmm", "property": "effective masses", "method": {"name": "r²SCAN+U without spin–orbit coupling or phonons, as the bare bands' conductivity masses, averaged over each edge's carriers at 300 K", "program": "The DFT code and BoltzTraP2 26.3.1"}, "notes": ["A carrier's mass is the harmonic mean over directions.", "The distance to the next band is the least at one k-point, among the states within 0.1 eV of the edge.", "The moments are held in their order, which a real crystal may have lost at 300 K. Another order, even of nearly the same energy, can halve or double a heavy mass.", "These masses can depend strongly on the U, and with the same U two codes differed by a quarter in one of our tests. Real carriers in such a crystal may hop as small polarons, which are left out.", "The remaining notes are on the crystal's structure and ground state.", "In our tests on five chlorides and bromides, the gap in r²SCAN with a U was up to 1.5 eV too narrow. We have tested no fluoride, whose gap may be several eV too narrow.", "r²SCAN+U can choose the wrong magnetic order, or give one to a crystal that really has none.", "A U can give moments to a compound with one d electron that really has none, as it does the metal SrVO₃, and VO₂, whose ions really pair.", "With a U, an order of the d orbitals can distort a crystal far more than it really does."], "caution": "Some of these results are doubtful; see the notes after them.", "structure": {"cell": {"a": 5.422, "b": 5.707, "c": 3.971}, "sites": [["Ti", "2a", 0, 0, 0], ["F", "2d", 0, 0, 0.5], ["F", "4e", 0.25, 0.25, 0]], "relaxed_in": "r²SCAN+U (U = 1.4 eV on Ti)", "starting_structure": "a calculated one from the Materials Project"}, "values": {"electron_mass_mₑ": 2.0, "electron_masses_by_direction_mₑ": {"along b": 1.4, "along a": 1.4, "along c": 14}, "electron_density_of_states_mass_mₑ": 3.0, "effective_density_of_conduction_states_at_300_K_per_cm3": 1.3e+20, "distance_to_the_next_conduction_band_of_its_spin_eV": 0.02, "hole_mass_mₑ": 11, "hole_masses_by_direction_mₑ": {"along c": 7.7, "along a": 12, "along b": 14}, "hole_density_of_states_mass_mₑ": 10, "effective_density_of_valence_states_at_300_K_per_cm3": 8.1e+20, "distance_to_the_next_valence_band_of_its_spin_eV": "over 3"}, "ground_state": {"method": "r²SCAN+U", "program": "dft", "energy_above_hull_meV_per_atom": 19, "magnetic_order": "antiferromagnetic"}, "notes_on_the_results": {"notes": ["Holes: 7.74 mₑ along c, 12.3 along a and 14.2 along b, with a harmonic mean of 10.7. Their density-of-states mass, with all bands and valleys, is 10.1 mₑ. At the edge's own wavevector, the next band of its spin lies 4.65 eV lower. Among the states within 0.1 eV of the edge, that vertical distance falls to about 4.47 eV.", "The gap of these bands, 1.41 eV, is well under HSE06's, 2.61, but HSE06 can overstate the gaps of such compounds, so either may be the nearer.", "The magnetic cell is twice as large as the crystal's primitive cell. That folds the bands, so the next band can be the same one, brought from another wavevector.", "The remaining notes are on the crystal's structure and ground state.", "The crystal's relaxation began in space group Pm-3m with 4 atoms in the primitive cell, and didn't keep that symmetry.", "The crystal lies 19 meV per atom above another structure of this formula, one from the Materials Project in space group C2/c."], "on_the_method": {"known_error": "We have no test on magnets or on bands as narrow as its holes', whose masses depend strongly on the functional and the U, and whose real carriers often hop as small polarons."}}, "run_times": {"this_property": ["r²SCAN+U single point with band energies, 5 runs (8 atoms, 300 k-points, spin-polarised): from 6 s (bands at 77 k-points) to 13 s (bands at 320 k-points) on 16 vCPUs (AMD EPYC), summing to 52 s.", "BoltzTraP2, band interpolation and Boltzmann transport (8 atoms, 6 bands, 491 irreducible k-points): 12 s on 4 vCPUs (AMD EPYC).", "Together these used 15 vCPU-minutes."]}}